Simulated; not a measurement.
{"guest": "P", "face": "IrSi(011)", "about": "P on the face and between the atoms under it. That bears on whether it gathers at the face of a growing film of IrSi, or is buried in it. The face was cut from the crystal with a = 5.56, b = 3.29, c = 6.27 Å, with Si outermost.", "coverage": "1 P atom in the cell, or 1.3 on each nm²", "method": "Plane-wave PAW DFT in VASP 6.6.1, with its usual datasets at 450 eV. rev-vdW-DF2 made the structures, from the proposals of the learned potential PET-MAD. RPBE, BEEF-vdW and r²SCAN+rVV10 are single points on those, with all lengths scaled to each one's own lattice. The face is an ideal one, in a small cell with no other defect, and energies are electronic unless they say otherwise. The slab is Ir32Si32, 10.3 Å thick with its lowest 20 atoms held, in a cell of 0.79 nm² by 24.1 Å. Its k-mesh is 3×3 for structures and 4×4 shifted for energies, which are extrapolated from a Gaussian smearing of 0.2 eV, and have a dipole correction. The slab's runs have no spin, and each state was tested for a magnet from one start in rev-vdW-DF2. Against rev-vdW-DF2's, lengths are +0.6% in RPBE, +0.3% in BEEF-vdW, -0.5% in r²SCAN+rVV10. A depth is measured from the surface that a ball of radius 4 Å traces as it rolls over the film's nuclei. An atom is on the face where that is negative, shallow down to 2.15 Å, and deep from there to 4.3 Å.", "search": "PET-MAD relaxed 224 starts of the atom, on the face and under it, and found 15 minima that leave the other atoms on their sites. DFT relaxed the lowest few of each zone. A zone's state is the lowest that ended there. Any structure in which whole planes of the film had slid was set aside, even if lower, since these values are for the unfaulted film. PET-MAD then tried 96 bands between near minima, and 48 pushes of the atom. A top is the highest saddle that DFT converged on the lowest route that was found between two states, and was followed down on both sides. A route may begin at any site on the face whose depth is less than −0.8 Å, since moves along the face are taken to be easier. A lower state or route may exist, and a hop this near the face needn't have the bulk's barrier. Last, as a test, each buried state with a film atom over 0.6 Å off its clean site was shaken at random, by about 0.08 Å an atom, and relaxed again. One such shake can miss an unstable state.", "known_errors": ["Our check against measurements, mostly quoted ones, had only lone atoms in pure metals, with no halogen and only two on a lattice site. It added the interstitials' zero-point energies. For the deepest H's energy against the enthalpy of solution in the bulk, in 14 cases (H), rev-vdW-DF2 was off by a mean 0.11 eV (24% of their mean size), and by 21% in the changes between them, which met our mark. The first figure is 42% in RPBE, 52% in BEEF-vdW and 23% in r²SCAN+rVV10. For the face's state against the deepest, beside the enthalpy of segregation, in 15 cases (C, S, Si and H), rev-vdW-DF2 was off by a mean 0.29 eV (23% of their mean size), and by 56% in the changes between them, which missed our mark. The first figure is 25% in RPBE, 25% in BEEF-vdW and 30% in r²SCAN+rVV10. Those on a lattice site were off by 0.70 eV (50%) and 0.75 eV (79%), against measurements that we had marked beforehand as weak.", "For the barriers against measured ones, most of which are of diffusion in the bulk and were set beside the inner hop's, in 15 cases (C, H, N and O), rev-vdW-DF2 was off by a mean 0.24 eV (18% of their mean size), and by 34% in the changes between them, which missed our mark. The first figure is 17% in RPBE, 19% in BEEF-vdW and 19% in r²SCAN+rVV10.", "In random samples, the differences between a case's states and tops moved by a mean 0.01 eV (1% of their mean size) and at most 0.10 eV, in 174 cases, with two more k-points each way in rev-vdW-DF2. Lone atoms' formation energies then moved by a mean 0.01 eV (1% of their mean size) and at most 0.14 eV, in 171 cases. The Bader charges' grid wasn't tested.", "Our DFT code, a second code with its own datasets, differed on the energies between states and tops by a mean 0.02 eV (1% of their mean size) and at most 0.14 eV, in 122 cases, and in r²SCAN+rVV10 by a mean 0.02 eV (1% of their mean size) and at most 0.15 eV, in 122 cases. It didn't repeat the formation energies.", "On lattice sites, a larger slab moved those differences in rev-vdW-DF2 by a mean 0.11 eV (13% of their mean size) and at most 0.53 eV, in 18 cases, and the formation energies by a mean 0.09 eV (5% of their mean size) and at most 0.59 eV, in 20 cases.", "Between the atoms, a larger slab moved those differences in rev-vdW-DF2 by a mean 0.08 eV (4% of their mean size) and at most 0.37 eV, in 9 cases, and the formation energies by a mean 0.05 eV (4% of their mean size) and at most 0.20 eV, in 9 cases.", "With three times the starts, on the same potential, 1 of 119 states and 1 of 15 tops were new or over 0.05 eV lower."], "states": {"on the face": {"formation_energy_eV": {"from": "PH3 less 3/2 H2, in the gas", "rev-vdW-DF2": -0.99, "RPBE": -0.47, "BEEF-vdW": -0.7, "r²SCAN+rVV10": -0.83, "range": "0.52 eV, 70% of their mean size", "signs": "agree"}, "in_rev-vdW-DF2": {"depth_Å": -1.84, "height_over_the_clean_face's_outermost_atoms_Å": 0.88, "nearest_neighbours_Å": {"Ir": [2.33, 2.47, 2.47], "Si": [2.65, 2.8]}, "bader_charge_e": 0.08, "largest_move_of_a_film_atom_Å": 0.28, "strain_energy_of_the_film_without_its_guests_on_the_structures_mesh_eV": 0.66, "wavenumbers_cm-1": "176 220 319", "it_and_its_neighbours_Å": "P 0.00 0.00 0.88; Ir -0.09 1.69 -0.71; Ir 2.14 -0.22 -0.32; Ir -2.07 -0.22 -0.45; Si 0.11 -0.72 -1.67; Si -1.24 -2.37 0.05"}}, "shallow": {"formation_energy_eV": {"from": "PH3 less 3/2 H2, in the gas", "rev-vdW-DF2": 1.24, "RPBE": 1.64, "BEEF-vdW": 1.41, "r²SCAN+rVV10": 1.42, "range": "0.40 eV, 28% of their mean size", "signs": "agree"}, "energy_over_that_on_the_face_eV": {"rev-vdW-DF2": 2.23, "RPBE": 2.11, "BEEF-vdW": 2.11, "r²SCAN+rVV10": 2.25, "range": "0.14 eV, 6% of their mean size", "signs": "agree"}, "in_rev-vdW-DF2": {"depth_Å": 1.32, "height_over_the_clean_face's_outermost_atoms_Å": -1.5, "nearest_neighbours_Å": {"Ir": [2.18, 2.35, 2.38, 2.55], "Si": [2.37, 2.38]}, "bader_charge_e": -0.13, "largest_move_of_a_film_atom_Å": 1.43, "strain_energy_of_the_film_without_its_guests_on_the_structures_mesh_eV": 3.48, "wavenumbers_cm-1": "280 331 455", "it_and_its_neighbours_Å": "P 0.00 0.00 -1.50; Ir -0.36 -0.59 0.56; Ir 0.83 -1.28 -3.28; Si 2.36 0.03 -1.63; Si -1.40 1.92 -1.51; Ir 0.99 1.99 -0.65; Ir -1.50 0.56 -3.48"}}, "deep": {"formation_energy_eV": {"from": "PH3 less 3/2 H2, in the gas", "rev-vdW-DF2": 1.81, "RPBE": 2.19, "BEEF-vdW": 2.09, "r²SCAN+rVV10": 2.06, "range": "0.38 eV, 19% of their mean size", "signs": "agree"}, "energy_over_that_on_the_face_eV": {"rev-vdW-DF2": 2.81, "RPBE": 2.66, "BEEF-vdW": 2.79, "r²SCAN+rVV10": 2.89, "range": "0.23 eV, 8% of their mean size", "signs": "agree"}, "in_rev-vdW-DF2": {"depth_Å": 3.66, "height_over_the_clean_face's_outermost_atoms_Å": -4.3, "nearest_neighbours_Å": {"Si": [2.18], "Ir": [2.22, 2.23, 2.27]}, "bader_charge_e": -0.12, "largest_move_of_a_film_atom_Å": 0.93, "strain_energy_of_the_film_without_its_guests_on_the_structures_mesh_eV": 3.26, "wavenumbers_cm-1": "345 375 464", "it_and_its_neighbours_Å": "P 0.00 0.00 -4.30; Si -1.11 -1.87 -4.46; Ir -1.08 1.20 -2.78; Ir 0.12 0.37 -6.50; Ir 1.72 -0.86 -3.09"}}}, "barriers": {"rates": "By transition-state theory for one atom, at kT/h over the highest in free energy of the top and the two states, with no tunnelling or count of equivalent paths. Only that atom vibrates, harmonically and as in rev-vdW-DF2, with modes under 50 cm⁻¹ raised to that. At a top it has the two modes across its own motion.", "°C": [200, 300, 400], "from the face to the shallow state": {"route": "PET-MAD's route has 2 saddles, of which DFT tried the highest 1. DFT tried the tops of 3 routes.", "inward": {"barrier_eV": {"rev-vdW-DF2": 2.45, "RPBE": 2.26, "BEEF-vdW": 2.33, "r²SCAN+rVV10": 2.49, "range": "0.23 eV, 10% of their mean size"}, "rev-vdW-DF2_zero_point_change_to_the_top_eV": 0.01, "rev-vdW-DF2_prefactor_at_300_°C_per_s": "2.6e+12", "log10_rate_constant_per_s": {"rev-vdW-DF2": [-13.8, -9.2, -6.0], "RPBE": [-11.7, -7.5, -4.6], "BEEF-vdW": [-12.4, -8.1, -5.1], "r²SCAN+rVV10": [-14.1, -9.5, -6.3], "range": [2.4, 2.0, 1.7]}}, "outward": {"barrier_eV": {"rev-vdW-DF2": 0.22, "RPBE": 0.15, "BEEF-vdW": 0.22, "r²SCAN+rVV10": 0.24, "range": "0.09 eV, 43% of their mean size"}, "rev-vdW-DF2_zero_point_change_to_the_top_eV": -0.02, "rev-vdW-DF2_prefactor_at_300_°C_per_s": "6.1e+12", "log10_rate_constant_per_s": {"rev-vdW-DF2": [10.6, 11.0, 11.3], "RPBE": [11.3, 11.6, 11.8], "BEEF-vdW": [10.6, 11.0, 11.3], "r²SCAN+rVV10": [10.4, 10.8, 11.2], "range": [0.9, 0.8, 0.6]}}, "top_in_rev-vdW-DF2": {"depth_Å": 0.35, "height_over_the_clean_face's_outermost_atoms_Å": -0.46, "nearest_neighbours_Å": {"Ir": [2.14, 2.3, 2.45], "Si": [2.28]}, "bader_charge_e": -0.08, "largest_move_of_a_film_atom_Å": 2.1, "strain_energy_of_the_film_without_its_guests_on_the_structures_mesh_eV": 4.39, "wavenumbers_cm-1": "305 498", "it_and_its_neighbours_Å": "P 0.00 0.00 -0.46; Ir -1.20 -0.77 1.14; Si 1.84 0.27 -1.77; Ir 0.49 2.24 -0.61; Ir 1.52 -1.92 -0.52"}, "minima_on_its_two_sides_in_rev-vdW-DF2": {"outer": {"is": "with one of the film's atoms moved by over 1.5 Å", "depth_Å": -0.86, "eV_against_the_top_on_the_structures_mesh": -0.72}, "inner": {"is": "with one of the film's atoms moved by over 1.5 Å", "depth_Å": 1.01, "eV_against_the_top_on_the_structures_mesh": -0.2}}}, "from the shallow state to the deep state": {"route": "PET-MAD's route has 6 saddles, of which DFT tried the highest 3. DFT tried the tops of 3 routes.", "inward": {"no_single_barrier_or_rate": "On PET-MAD the route passes a minimum 0.7 eV under this state, at a depth of 1.6 Å, from which it has to climb 1.9 eV. If it is that deep, it would hold the atom, and the top's height wouldn't give the time that this way takes.", "top_over_this_state_eV": {"rev-vdW-DF2": 1.4, "RPBE": 1.44, "BEEF-vdW": 1.53, "r²SCAN+rVV10": 1.56, "range": "0.16 eV, 11% of their mean size"}}, "outward": {"barrier_eV": {"rev-vdW-DF2": 0.83, "RPBE": 0.89, "BEEF-vdW": 0.85, "r²SCAN+rVV10": 0.92, "range": "0.09 eV, 10% of their mean size"}, "rev-vdW-DF2_zero_point_change_to_the_top_eV": -0.03, "rev-vdW-DF2_prefactor_at_300_°C_per_s": "7.9e+12", "log10_rate_constant_per_s": {"rev-vdW-DF2": [4.3, 5.8, 6.9], "RPBE": [3.7, 5.3, 6.5], "BEEF-vdW": [4.1, 5.6, 6.7], "r²SCAN+rVV10": [3.3, 5.0, 6.2], "range": [1.0, 0.8, 0.7]}}, "top_in_rev-vdW-DF2": {"depth_Å": 2.06, "height_over_the_clean_face's_outermost_atoms_Å": -2.49, "nearest_neighbours_Å": {"Ir": [2.16, 2.28, 2.38], "Si": [2.47, 2.6]}, "bader_charge_e": 0.12, "largest_move_of_a_film_atom_Å": 1.81, "strain_energy_of_the_film_without_its_guests_on_the_structures_mesh_eV": 4.46, "wavenumbers_cm-1": "294 486", "it_and_its_neighbours_Å": "P 0.00 0.00 -2.49; Ir -1.63 1.42 -2.57; Ir 0.47 -0.96 -0.47; Ir 1.52 -1.61 -3.36; Si -0.76 -2.35 -2.44; Si 1.40 0.76 -4.55"}, "minima_on_its_two_sides_in_rev-vdW-DF2": {"outer": {"is": "with one of the film's atoms moved by over 1.5 Å", "depth_Å": 1.83, "eV_against_the_top_on_the_structures_mesh": -0.31}, "inner": {"is": "with one of the film's atoms moved by over 1.5 Å", "depth_Å": 2.16, "eV_against_the_top_on_the_structures_mesh": -0.2}}}}, "doubts": ["Some of these results are doubtful; see the notes after them."], "notes_on_the_results": {"doubts": ["The shallow state has one of the film's atoms 1.4 Å off its site, so its energy includes that rearrangement.", "The shallow state isn't the lowest that was found. A structure with one of the film's atoms moved by over 1.5 Å lies 1.76 eV lower, in rev-vdW-DF2 on the structures' mesh, and such structures weren't sought for themselves.", "The deep state has a whole plane of the film shifted sideways by 0.4 Å, so its energy may depend on the slab's size.", "The deep state has a close rival in its zone, which is 0.04 eV lower in rev-vdW-DF2 on the structures' mesh.", "The top before the shallow state may be too high, as another route couldn't be settled in DFT. Its proposed saddle didn't converge.", "The top before the deep state has a whole plane of the film shifted sideways by 0.4 Å, so its energy may depend on the slab's size."]}, "run_times": ["rev-vdW-DF2 single points on a crystal at several volumes in VASP (8 atoms): 931 s on 16 vCPUs (AMD EPYC).", "RPBE single points on a crystal at several volumes in VASP (8 atoms): 225 s on 16 vCPUs (AMD EPYC).", "BEEF-vdW single points on a crystal at several volumes in VASP (8 atoms): 875 s on 16 vCPUs (AMD EPYC).", "r²SCAN+rVV10 single points on a crystal at several volumes in VASP (8 atoms): 589 s on 16 vCPUs (AMD EPYC).", "a search with the learned potential PET-MAD, 6 runs (64 to 65 atoms): 22 to 5,445 s each on 16 vCPUs (AMD EPYC, Intel Xeon).", "rev-vdW-DF2 relaxation of a slab in VASP, with the learned potential PET-MAD choosing the steps, 19 runs (64 to 65 atoms): 406 to 2,450 s each on 16 vCPUs (AMD EPYC, Intel Xeon).", "rev-vdW-DF2 single point on a slab in VASP, with Bader's charges by critic2, 8 runs (64 to 65 atoms): 407 to 740 s each on 16 vCPUs (AMD EPYC, Intel Xeon).", "RPBE, BEEF-vdW and r²SCAN+rVV10 single points on a slab in VASP, 6 runs (64 to 65 atoms): 1,729 to 2,980 s each on 16 vCPUs (AMD EPYC, Intel Xeon).", "rev-vdW-DF2 test for spin in VASP (64 atoms): 1,241 s on 16 vCPUs (AMD EPYC).", "rev-vdW-DF2 test for spin, force constants of a guest, and single point without it in VASP, 5 runs (65 atoms): 1,686 to 2,817 s each on 16 vCPUs (AMD EPYC, Intel Xeon).", "rev-vdW-DF2 search for a saddle in VASP, with the learned potential PET-MAD choosing the steps, 8 runs (65 atoms): 844 to 1,730 s each on 16 vCPUs (AMD EPYC, Intel Xeon).", "rev-vdW-DF2 relaxations from a saddle's two sides in VASP, with the learned potential PET-MAD choosing the steps, 2 runs (65 atoms): 2,431 to 2,500 s each on 16 vCPUs (AMD EPYC, Intel Xeon).", "rev-vdW-DF2 relaxation of a molecule, and its single points in four functionals, in VASP, 2 runs (2 to 4 atoms): 132 to 197 s each on 16 vCPUs (AMD EPYC)."]}